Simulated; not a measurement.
{"formula": "HgCd2S3", "space_group": "Cmc2_1", "property": "surface energy and band edges", "of": {"face": "(1 0 0)", "termination": "CdS, with HgS at 2.08 Å beneath it as cut"}, "method": {"name": "r²SCAN+rVV10 on a slab, with HSE06 for the band edges that are marked so", "program": "dft", "known_error": "In our tests on ten faces, ionisation energies were on average 0.4 eV off in HSE06 and 0.8 in r²SCAN, and up to 1.1 and 1.7 too low (MgO), and seven faces' affinities 0.3 and 0.4 eV off on average, and up to 0.9 and 1.2; the surface energy is untested."}, "notes": ["The cut breaks 8.2 Cd–S (2.53 Å) bonds per nm², for the two new faces together.", "The slab is bare and stoichiometric. A learned potential (PET-OMat) chose its cut and starting positions, from which r²SCAN+rVV10 relaxed it, with its middle held. A reconstruction may have been missed.", "The values leave out spin–orbit coupling.", "The remaining notes are on the crystal's structure and ground state.", "Without spin–orbit coupling, a narrow gap in r²SCAN+rVV10 of a compound of Sb, Te, Hg or Tl can be too wide as well as too narrow."], "structure": {"cell": {"a": 12.447, "b": 7.189, "c": 6.767}, "sites": [["Hg", "4a", 0, 0.1678, 0], ["Cd", "8b", 0.1669, 0.3331, 0.4997], ["S", "4a", 0, 0.1683, 0.6216], ["S", "8b", 0.1679, 0.3351, 0.125]], "relaxed_in": "r²SCAN+rVV10", "starting_structure": "a calculated one from the Alexandria database", "slab": {"atoms": 36, "thickness_A": 18.7, "surface_cell": {"a": 6.77, "b": 7.19, "gamma": 90.0}}}, "values": {"surface_energy_J_per_m2": 0.53, "ionisation_energy_eV": 6.03, "electron_affinity_eV": 5.04, "ionisation_energy_hse06_eV": 6.38, "electron_affinity_hse06_eV": 4.77, "gap_at_face_eV": 0.99, "tensile_surface_stress_averaged_over_directions_N_per_m": 0.3, "outer_atoms_move_out_from_slab_middle_A": {"Cd": -0.48, "S": 0.18}}, "ground_state": {"method": "r²SCAN+rVV10", "program": "dft", "energy_above_hull_meV_per_atom": 17, "magnetic_order": "none"}, "notes_on_the_results": {"notes": ["Another cut of this face gives 0.43 J/m², as the mean of its two sides."]}, "run_times": {"this_property": ["The learned potential PET-OMat, first guess at the structure, which DFT may not use (12 atoms): 8 s on 4 vCPUs (Intel Xeon).", "The learned potential PET-OMat, screening and relaxations of candidate slabs, 3 runs (at most 128 atoms): from 38 s (1 face) to 4.0 min (12 faces) on 16 vCPUs, summing to 5.4 min.", "r²SCAN+rVV10 relaxation in a fixed cell, 8 runs (cell with vacuum): from 22 s (24 atoms, 16 k-points, 6 steps) to 2.6 min (36 atoms, 16 k-points, 5 steps) on 16 vCPUs, summing to 9.3 min.", "r²SCAN+rVV10 single point, 10 runs (cell with vacuum): from 26 s (24 atoms, 20 k-points) to 89 s (60 atoms, 15 k-points) on 16 vCPUs (Intel Xeon), summing to 7.9 min.", "r²SCAN+rVV10 single point, 6 runs: from 31 s (24 atoms, 9 k-points, cell with vacuum) to 46 s (12 atoms, 120 k-points) on 4 vCPUs (Intel Xeon), summing to 3.7 min.", "r²SCAN+rVV10 single point with band energies, 4 runs (cell with vacuum): from 32 s (36 atoms, 20 k-points, bands at 16 k-points) to 2.7 min (60 atoms, 15 k-points, bands at 14 k-points) on 16 vCPUs, summing to 6.4 min.", "r²SCAN+rVV10 single point with band energies (12 atoms, 64 k-points, bands at 1 k-point): 20 s on 4 vCPUs (Intel Xeon).", "HSE06 single point (12 atoms, 64 k-points): 29 s on 16 vCPUs (AMD EPYC).", "HSE06 single point, 4 runs (cell with vacuum): from 39 s (24 atoms, 9 k-points) to 4.1 min (36 atoms, 6 k-points) on 16 vCPUs, summing to 8.7 min.", "Together these used 10 vCPU-hours.", "These runs were for 4 cuts of its faces together."]}}